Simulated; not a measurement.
{"formula": "SrCrF5", "space_group": "C2/c", "property": "magnetic ordering temperature, exchange couplings and magnons", "method": {"name": "r²SCAN+U (U = 1 eV on Cr) fit to collinear orders' energies, with a classical Monte Carlo", "program": "The DFT code and UppASD 6.0.2", "known_error": "On oxides and fluorides with a U it was mostly too low, and came within a quarter of the measured ordering temperature for 7 of 9 in our first test but only 1 of 11 in a second, where it gave 0.1 to 2 times the measured one, and it was far too high for a ferromagnetic iodide."}, "notes": ["These values belong to the calculated collinear order, which may well not be the real one, and another order would have others.", "The couplings are from the energies of collinear orders, with the relaxed crystal held. 16 runs were made, in cells of up to 28 atoms. The k-meshes have 24 to 48 points.", "The model leaves out anisotropy, which can hold a collinear order against a small gain.", "The Curie–Weiss temperature is much rougher than an ordering temperature, and can have the wrong sign where couplings compete.", "A coupling's neighbours are the number of such pairs that an atom of its first site has, on average.", "With the same couplings, quantum spins S would have mean-field and Curie–Weiss temperatures (S + 1)/S times as large as these classical ones.", "With a U the couplings and magnons may still be too strong. Classical spins order too low, which can hide that in the temperature.", "The remaining notes are on the crystal's structure and ground state.", "In our tests on five chlorides and bromides, the gap in r²SCAN with a U was up to 1.5 eV too narrow. We have tested no fluoride, whose gap may be several eV too narrow.", "r²SCAN+U can choose the wrong magnetic order, or give one to a crystal that really has none."], "caution": "Some of these results are doubtful; see the notes after them.", "structure": {"cell": {"a": 9.302, "b": 6.72, "c": 7.722, "beta": 114.58}, "sites": [["Sr", "4e", 0, 0.453, 0.25], ["Cr", "4a", 0, 0, 0], ["F", "4e", 0, 0.0628, 0.25], ["F", "8f", 0.0115, 0.282, -0.0281], ["F", "8f", 0.2209, 0.0191, 0.6128]], "relaxed_in": "r²SCAN+U (U = 1 eV on Cr)", "starting_structure": "a calculated one from the Open Quantum Materials Database"}, "values": {"neel_temperature_K": null, "mean_field_temperature_K": null, "curie_weiss_temperature_K": -10, "model_keeps_the_order": false, "magnon_bandwidth_meV": null, "mean_spins_with_what_they_induce_μB": {"Cr": 3.0}, "chief_couplings": [{"pair": "Cr–Cr", "distance_Å": 3.86, "neighbours": 2, "spins": "opposed", "J_meV": -1.35}, {"pair": "Cr–Cr", "distance_Å": 5.74, "neighbours": 2, "spins": "parallel", "J_meV": -0.01}, {"pair": "Cr–Cr", "distance_Å": 5.74, "neighbours": 6, "spins": "67% opposed", "J_meV": 0.0}, {"pair": "Cr–Cr", "distance_Å": 6.72, "neighbours": 2, "spins": "parallel", "J_meV": 0.0}, {"pair": "Cr–Cr", "distance_Å": 7.72, "neighbours": 2, "spins": "parallel", "J_meV": 0.05}, {"pair": "Cr–Cr", "distance_Å": 7.75, "neighbours": 4, "spins": "opposed", "J_meV": 0.0}]}, "measured": ["Measured on SrCrF5 (phase not stated): Curie-Weiss temperature -18 K (magnetic susceptibility)."], "ground_state": {"method": "r²SCAN+U", "program": "dft", "energy_above_hull_meV_per_atom": 25, "magnetic_order": "antiferromagnetic"}, "notes_on_the_results": {"notes": ["They are fitted to E = −Σ J e·e over pairs of unit vectors, so a positive J favours parallel spins. There are 7 couplings, out to 7.8 Å, which take in those of longer bonds. The fit misses the energies by 0.00 meV per spin, where those energies span 2.7 meV per spin.", "All of one atom's couplings add up to: Cr +2.80 meV. In such a sum each counts as positive where it favours this order. In the model, parallel spins lie 2.7 meV per spin above this order, with the structure held.", "Cooled in UppASD, the model ends in another collinear order, 0.01 meV per spin below this order. That gain is 1.1% of the cooled state's energy. In that state the Cr–Cr pairs at 5.74 Å that are parallel in this order have a mean cosine of −1.00, and the Cr–Cr pairs at 5.74 Å that are opposed in this order have a mean cosine of +1.00.", "In a classical Monte Carlo (UppASD) the cooled state orders at 1.7 K, against 11 K in mean field. Since that state isn't the collinear order that was calculated, neither of its temperatures is given as a value. Its couplings of over a twentieth of the strongest join the spins only into chains. The Monte Carlo's figure then rests on what little holds the order together, and on the shape of the sample that was simulated, so it isn't given as a value. Whether and where the real crystal orders would also depend on quantum fluctuations and on the anisotropy, which is left out.", "The remaining notes are on the crystal's structure and ground state.", "The crystal's relaxation moved far from the starting structure.", "The crystal lies 25 meV per atom above another structure of this formula, one built by analogy with a form of BaCrF₅, in space group P2_12_12_1.", "In rougher runs, whose k-points may differ, another magnetic order lies only 2.7 meV per Cr above the one that is given, and has a gap in r²SCAN+U that is about 0.4 eV narrower."]}, "run_times": {"this_property": ["r²SCAN+U single point, 2 runs (14 atoms, 48 k-points, spin-polarised): 11 to 17 s each on 4 vCPUs (Intel Xeon).", "r²SCAN+U single point, 14 runs (28 atoms, spin-polarised): from 8 s to 29 s (both of those: 24 k-points) on 16 vCPUs, summing to 3.6 min.", "UppASD, classical Heisenberg Monte Carlo temperature scan with the model's ground state (2 spins and 18 couplings per cell, supercells of some thousands of spins): 30 s on 16 vCPUs (AMD EPYC).", "Together these used 68 vCPU-minutes."]}}